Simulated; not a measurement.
{"title": "PH₂C(CH₃)₃(g) → PHC(CH₃)₃* + H*, at two bonded surface atoms (bare Al and bare Sb) on AlSb(110)", "sort": "dissociative adsorption", "process": "epitaxy on AlSb from the vapour, or its doping, pretreatment or contamination", "equation": "PH₂C(CH₃)₃(g) → PHC(CH₃)₃* + H*", "surface": "AlSb(110): unreconstructed, and the face of cleavage rather than the usual one of growth. It is clean. The site is two bonded surface atoms (Al and Sb), which are bare. In the equation, * marks a group on the surface.", "molecules": ["tert-butylphosphine"], "series": [{"series": "dissociative adsorption, as the crystal changes (reaction: PH₂C(CH₃)₃(g) → PHC(CH₃)₃* + H*; face: (110); cover of the other sites: none; site: two bonded surface atoms)", "what_changes": "the crystal", "here": "AlSb, at two bonded surface atoms (bare Al and bare Sb)"}, {"series": "dissociative adsorption, as the reaction changes (crystal: AlSb; face: (110); cover of the other sites: none; at two bonded surface atoms (bare Al and bare Sb))", "what_changes": "the reaction", "here": "PH₂C(CH₃)₃(g) → PHC(CH₃)₃* + H*"}], "method": {"slab": "The slab has 5 atomic layers, and was built at the bulk's r²SCAN+rVV10 lattice constants. Its lowest layer is held, as is the underside's ending of H. The top's reconstruction and cover were chosen, and weren't tested against others. For this record DFT relaxed all but the 24 held atoms of the slab's 72 (Al₃₀Sb₃₀H₁₂), in a periodic cell of 13.06 by 12.32 Å at 90° (1.61 nm²) that is 27.5 Å high.", "dft": "Plane-wave PAW DFT in our DFT code, with a cutoff of 510 eV (around which the plane waves fade out), a 2×2 mesh of k-points shifted from Γ by 0.5 and 0.5 of a step, Gaussian smearing of 0.02 eV and a dipole correction. Each gas is one molecule in a box, at the same cutoff. Structures were converged on r²SCAN+rVV10's own forces, to 0.03 eV/Å unless a doubt says otherwise, by our optimiser, in which a learned potential only chooses the next point. Each energy is then a single point with a search for lower electronic states, magnetic ones included. The values in HSE06-D3(BJ), rev-vdW-DF2, RPBE and ωB97M-V are such single points on r²SCAN+rVV10's structures, and not those methods' own minima or saddles. RPBE has no dispersion term, so can put a state that dispersion binds, as it does a large adsorbed molecule, far too high.", "search": "Paths were searched with the potential PET-MAD (PET-MAD-S 1.6, learned from r²SCAN without spin), with D3(BJ) added. From 2 choices of reacting atoms it relaxed 112 poses with the bonds half made, tried to climb from 16 of them to saddles, and drove the bonds from 10 other starts, and found 7 paths, repeats included. The choices were of these sorts: PHC(CH₃)₃ goes to the Al atom and H to the Sb atom; PHC(CH₃)₃ goes to the Sb atom and H to the Al atom. 3 of the lowest paths were then tried in DFT. The record gives one that runs downhill from the gas if there is one, and otherwise the lowest, preferring those without side reactions. Each saddle has a negative curvature in DFT, and was followed down on both sides. A lower path, or another reaction altogether, may exist. Any barrier between the gas and the path's start wasn't searched for in DFT.", "zero_point_terms": "They are harmonic, from the vibrations of 10 atoms at and around the reacting bonds, with all the others held. Each is for r²SCAN+rVV10's own states, and needn't suit a method whose value is between others. None is given for a value whose free molecule isn't wholly among those atoms.", "warnings": "The optimiser's points go through the program's interface for dynamics, which can warn of a trajectory's energy whenever the search jumps to an unrelated structure. A real change of electronic state at a given structure shows against its single point, and is then listed as a doubt."}, "known_errors": ["This sort of step missed our check against measurements. Against 3 measured activation energies of hydrides' and HCl's sticking on Si(001) and Ge(001), with zero-point terms added and the lowest of our mechanisms for each, r²SCAN+rVV10 was off by 0.33 eV on average (98% of their mean size), and too low in each. On the same structures the error was 0.26 eV (77%) in HSE06-D3(BJ), 0.21 eV (62%) in rev-vdW-DF2, 0.19 eV (57%) in RPBE. An apparent activation energy of sticking is only a rough measure of the saddle's energy from the gas.", "In 94 random steps of this kind, a second search with two to four times the tries found a path more than 0.1 eV lower, or one with no barrier, in 6, where barriers averaged 1.0 eV. Six slower ones hadn't ended, and neither search can find a mechanism that wasn't among its routes.", "On our structures, mostly of non-metals, VASP's single points repeated 133 of r²SCAN+rVV10's barriers to 0.008 eV on average (1% of their mean size), and 159 reaction energies to 0.012 eV (1%). A finer k-mesh moved such values by under 0.01 eV on average (under 1%), and by 0.17 eV at most.", "Energies are electronic ones, extrapolated to no smearing, with no zero-point, thermal or entropy terms and no spin–orbit coupling. They hold for this slab and coverage, and the slab's size wasn't varied for this case."], "reacting_bonds": {"site_and_mechanism": "PHC(CH₃)₃ goes to the Al atom and H to the Sb atom", "bonds_to_form": ["P73–Al8", "H87–Sb4"], "bonds_to_break": ["P73–H87"]}, "outcome": "One saddle was found on the path.", "values": [{"quantity": "barrier", "definition": "The energy of the saddle less that of the adsorbed complex. The path itself starts 0.17 eV above the latter, and no barrier between those two was calculated.", "eV": {"r²SCAN+rVV10": 1.56, "HSE06-D3(BJ)": 1.63, "rev-vdW-DF2": 1.48, "RPBE": 1.48, "ωB97M-V": 1.8}, "agreement": "The slab's 4 methods with dispersion span 0.32 eV, or 21% of r²SCAN+rVV10's value.", "zero_point_term_to_add_eV": {"r²SCAN+rVV10": -0.13}}, {"quantity": "saddle's energy from the gas", "definition": "The energy of the saddle less that of the reactants apart. It's negative where the saddle lies below the gas's level.", "eV": {"r²SCAN+rVV10": 0.18, "HSE06-D3(BJ)": 0.02, "rev-vdW-DF2": 0.28, "RPBE": 0.98, "ωB97M-V": 0.42}, "agreement": "The slab's 4 methods with dispersion agree on the sign, and span 0.40 eV, or 222% of r²SCAN+rVV10's value. RPBE, without dispersion, has the same sign as r²SCAN+rVV10."}, {"quantity": "reverse barrier", "definition": "The energy of the saddle less that of the path's end.", "eV": {"r²SCAN+rVV10": 0.6, "HSE06-D3(BJ)": 0.64, "rev-vdW-DF2": 0.6, "RPBE": 0.6, "ωB97M-V": 0.88}, "agreement": "The slab's 4 methods with dispersion span 0.28 eV, or 47% of r²SCAN+rVV10's value.", "zero_point_term_to_add_eV": {"r²SCAN+rVV10": -0.05}}, {"quantity": "adsorption energy", "definition": "The energy of the adsorbed complex less that of the reactants apart. It's negative where the gas binds, before it reacts. Only places near the reacting sites were searched.", "eV": {"r²SCAN+rVV10": -1.38, "HSE06-D3(BJ)": -1.61, "rev-vdW-DF2": -1.2, "RPBE": -0.5, "ωB97M-V": -1.39}, "agreement": "The slab's 4 methods with dispersion agree on the sign, and span 0.41 eV, or 30% of r²SCAN+rVV10's value. RPBE, without dispersion, has the same sign as r²SCAN+rVV10."}, {"quantity": "reaction energy", "definition": "The energy of the path's end less that of the reactants apart. It's negative where the step releases energy. The product is the minimum in which this path ends, and may not be the lowest.", "eV": {"r²SCAN+rVV10": -0.41, "HSE06-D3(BJ)": -0.63, "rev-vdW-DF2": -0.32, "RPBE": 0.38, "ωB97M-V": -0.47}, "agreement": "The slab's 4 methods with dispersion agree on the sign, and span 0.31 eV, or 76% of r²SCAN+rVV10's value. RPBE, without dispersion, has the opposite sign to r²SCAN+rVV10."}, {"quantity": "reaction energy to the lowest product found", "definition": "The same equation's energy, to the lowest product of a separate search over sites and conformers, which a learned potential proposed and DFT relaxed. No path to that product was calculated. This case's series take this value. Its route or site, before it relaxed: PHC(CH₃)₃ goes to the Sb atom and H to the Al atom. In it Sb4 is bonded to P73, Al7, Al16 and Al8; Al8 is bonded to H87, Sb5, Sb20 and Sb4; P73 is bonded to H88, C74, Sb4 and Al1; H87 is bonded to Al8.", "eV": {"r²SCAN+rVV10": -0.84, "HSE06-D3(BJ)": -1.05, "rev-vdW-DF2": -0.78, "RPBE": 0.06, "ωB97M-V": -0.79}, "agreement": "The slab's 4 methods with dispersion agree on the sign, and span 0.27 eV, or 32% of r²SCAN+rVV10's value. RPBE, without dispersion, has the opposite sign to r²SCAN+rVV10."}], "rate_constants": {"about": "log₁₀ of rates in s⁻¹ over one saddle at one site, by harmonic transition-state theory. Each takes its method's energies, and r²SCAN+rVV10's quantum vibrations of the atoms that the zero-point terms cover, with those under 50 cm⁻¹ raised to that. The spread is that of the methods with dispersion. It isn't the whole error, since tunnelling, other paths, anharmonic motion and the other atoms' entropy are left out. None is given where a barrier is too low for the theory, or from a molecule that the method binds by under 3kT. They haven't been checked against measurements, and aren't rates of growth or etching.", "tables": [{"of": "From the adsorbed complex over the saddle. The molecule can desorb instead, so this doesn't rank gases by how readily they react.", "rates": [{"celsius": 400, "log10_per_second": {"r²SCAN+rVV10": 2.1, "HSE06-D3(BJ)": 1.6, "rev-vdW-DF2": 2.7, "RPBE": 2.7, "ωB97M-V": 0.3}, "spread_in_decades": 2.4}, {"celsius": 550, "log10_per_second": {"r²SCAN+rVV10": 4.1, "HSE06-D3(BJ)": 3.7, "rev-vdW-DF2": 4.6, "RPBE": 4.6, "ωB97M-V": 2.7}, "spread_in_decades": 1.9}, {"celsius": 700, "log10_per_second": {"r²SCAN+rVV10": 5.5, "HSE06-D3(BJ)": 5.2, "rev-vdW-DF2": 5.9, "RPBE": 5.9, "ωB97M-V": 4.3}, "spread_in_decades": 1.6}]}, {"of": "Backwards from the path's end over the saddle.", "rates": [{"celsius": 400, "log10_per_second": {"r²SCAN+rVV10": 8.5, "HSE06-D3(BJ)": 8.1, "rev-vdW-DF2": 8.5, "RPBE": 8.5, "ωB97M-V": 6.3}, "spread_in_decades": 2.2}, {"celsius": 550, "log10_per_second": {"r²SCAN+rVV10": 9.2, "HSE06-D3(BJ)": 9.0, "rev-vdW-DF2": 9.2, "RPBE": 9.2, "ωB97M-V": 7.5}, "spread_in_decades": 1.7}, {"celsius": 700, "log10_per_second": {"r²SCAN+rVV10": 9.8, "HSE06-D3(BJ)": 9.5, "rev-vdW-DF2": 9.8, "RPBE": 9.8, "ωB97M-V": 8.3}, "spread_in_decades": 1.5}]}]}, "states": {"about": "All of these are r²SCAN+rVV10's, unless a key names another method. An atom's number is its place in the cell, and a bonded neighbour is any atom within about 1.3 times the sum of the covalent radii, which at a saddle can be a mere contact. Energies count from the surface before the step, with any arriving gas far away. An imaginary wavenumber is from DFT's curvature along a direction that the optimiser's model gave, so its size is a lower limit. Stiff vibrations are the harmonic ones above 1300 cm⁻¹, of the atoms around the reacting bonds alone. A slab's gap and edges are those of the whole thin slab at its k-points, surface states and underside included, so they aren't the material's own. Those points omit Γ, so they can overstate even the slab's gap, and serve only to compare states. Where a molecule has no bound empty level, its LUMO is a state of its box. The dipole is the whole cell's, and is positive where its positive end is on top.", "in_order": [{"state": "the surface before the step", "is": "a minimum", "bonded_neighbours_Å": {"Sb4": "Al7 2.64, Al8 2.64, Al16 2.68", "Al8": "Sb20 2.63, Sb5 2.64, Sb4 2.64"}, "bader_charges_e": {"Sb4": -1.59, "Al8": 1.65}, "gap_eV": {"r²SCAN+rVV10": 1.44, "HSE06-D3(BJ)": 1.76}, "band_edges_from_the_vacuum_eV": {"r²SCAN+rVV10": {"highest_filled": -5.35, "lowest_empty": -3.91}, "HSE06-D3(BJ)": {"highest_filled": -5.51, "lowest_empty": -3.74}}, "dipole_e_Å": 0.14}, {"state": "the arriving gas", "is": "a molecule of PC₄H₁₁", "lengths_Å": {"P73–H87": 1.42}, "stiff_vibrations_per_cm": [2367, 2375], "bonded_neighbours_Å": {"P73": "H88 1.42, H87 1.42, C74 1.88", "H87": "P73 1.42"}, "bader_charges_e": {"P73": 1.44, "H87": -0.53}, "homo_lumo_gap_eV": {"r²SCAN+rVV10": 5.8, "HSE06-D3(BJ)": 6.06}}, {"state": "the adsorbed complex", "is": "a minimum off the path, the lowest that was found with the gas whole, which may lie at another site", "energy_eV": -1.38, "lengths_Å": {"P73–H87": 1.41, "P73–Al8": 2.45, "H88–Sb11": 2.94}, "stiff_vibrations_per_cm": [2374, 2435], "bonded_neighbours_Å": {"Al8": "P73 2.45, Sb20 2.67, Sb5 2.67, Sb4 2.68", "Sb11": "Al3 2.64, Al2 2.64, Al23 2.70", "P73": "H87 1.41, H88 1.41, C74 1.86, Al8 2.45", "H87": "P73 1.41", "H88": "P73 1.41"}, "bader_charges_e": {"Al8": 1.83, "Sb11": -1.63, "P73": 1.25, "H87": -0.51, "H88": -0.5, "sum over the atoms from the gas": -0.07}, "gap_eV": {"r²SCAN+rVV10": 1.47, "HSE06-D3(BJ)": 1.8}, "dipole_e_Å": 0.81}, {"state": "the path's start", "is": "a minimum", "energy_eV": -1.21, "lengths_Å": {"P73–Al8": 2.48, "H87–Sb4": 3.32, "P73–H87": 1.41}}, {"state": "the saddle", "is": "a saddle", "energy_eV": 0.18, "lengths_Å": {"P73–Al8": 2.38, "H87–Sb4": 1.86, "P73–H87": 1.98}, "angles_deg": {"H87–P73–Al8": 80, "P73–H87–Sb4": 116}, "imaginary_wavenumber_per_cm": 651, "stiff_vibrations_per_cm": [2379], "bonded_neighbours_Å": {"Sb4": "H87 1.86, Al7 2.63, Al16 2.65, Al8 2.71", "Al8": "P73 2.38, Sb20 2.65, Sb5 2.68, Sb4 2.71", "P73": "H88 1.42, C74 1.89, Al8 2.38", "H87": "Sb4 1.86"}, "bader_charges_e": {"Sb4": -1.27, "Al8": 1.87, "P73": 0.34, "H87": -0.1, "sum over the atoms from the gas": -0.61}, "gap_eV": {"r²SCAN+rVV10": 1.47, "HSE06-D3(BJ)": 1.8}, "dipole_e_Å": 0.41}, {"state": "the path's end", "is": "a minimum", "energy_eV": -0.41, "lengths_Å": {"P73–Al8": 2.35, "H87–Sb4": 1.7, "P73–H87": 3.75}, "stiff_vibrations_per_cm": [1952, 2358], "bonded_neighbours_Å": {"Sb4": "H87 1.70, Al7 2.65, Al16 2.67, Al8 2.76", "Al8": "P73 2.35, Sb5 2.67, Sb20 2.72, Sb4 2.76", "P73": "H88 1.42, C74 1.90, Al8 2.35", "H87": "Sb4 1.70"}, "bader_charges_e": {"Sb4": -0.95, "Al8": 1.86, "P73": 0.18, "H87": -0.27, "sum over the atoms from the gas": -0.96}, "gap_eV": {"r²SCAN+rVV10": 1.5, "HSE06-D3(BJ)": 1.83}, "dipole_e_Å": 0.2}]}, "structures": {"about": "Positions in Å of the reacting groups and the atoms that hold them, with the vacuum along +z. The slab is periodic in its plane, so two bonded atoms may be printed a cell apart. The minima and saddles are r²SCAN+rVV10's.", "the path's start": "Sb4 2.15 4.28 16.31; Sb5 6.53 4.30 16.35; Al7 -0.01 5.58 15.58; Al8 4.35 5.80 15.92; Al16 2.16 3.04 13.97; Sb20 4.36 7.62 13.98; P73 4.04 6.59 18.25; C74 5.09 7.56 19.45; C75 4.65 9.02 19.39; H76 5.33 9.63 19.99; H77 4.66 9.42 18.37; H78 3.64 9.15 19.79; C79 4.88 7.00 20.85; H80 5.45 7.61 21.57; H81 3.83 7.04 21.15; H82 5.22 5.97 20.93; C83 6.56 7.42 19.03; H84 7.19 7.98 19.73; H85 6.88 6.37 19.05; H86 6.73 7.82 18.03; H87 3.94 5.34 18.90; H88 2.74 7.07 18.53", "the saddle": "Sb4 2.18 4.55 15.95; Sb5 6.50 4.33 16.36; Al7 -0.15 5.69 15.55; Al8 4.45 6.02 16.05; Al16 2.19 2.87 13.90; Sb20 4.38 7.66 13.96; P73 3.70 6.23 18.30; C74 4.65 7.22 19.59; C75 4.35 8.71 19.43; H76 4.92 9.28 20.17; H77 4.63 9.07 18.44; H78 3.29 8.92 19.58; C79 4.20 6.74 20.97; H80 4.73 7.31 21.75; H81 3.13 6.89 21.12; H82 4.42 5.68 21.12; C83 6.14 6.96 19.40; H84 6.71 7.47 20.19; H85 6.38 5.90 19.45; H86 6.49 7.35 18.44; H87 2.67 4.63 17.74; H88 2.52 7.00 18.18", "the path's end": "Sb4 2.19 4.62 15.92; Sb5 6.52 4.27 16.39; Al7 -0.21 5.68 15.57; Al8 4.52 6.04 16.30; Al16 2.18 2.95 13.83; Sb20 4.38 7.57 14.05; P73 3.85 6.48 18.50; C74 5.05 7.55 19.51; C75 4.65 9.02 19.43; H76 5.36 9.63 19.99; H77 4.65 9.37 18.39; H78 3.66 9.18 19.84; C79 4.95 7.08 20.96; H80 5.62 7.67 21.59; H81 3.93 7.19 21.35; H82 5.23 6.03 21.06; C83 6.48 7.35 19.02; H84 7.17 7.90 19.66; H85 6.77 6.29 19.04; H86 6.61 7.72 18.00; H87 1.95 3.52 17.19; H88 2.84 7.44 18.21"}, "run_times": ["relaxations with the learned potential PET-MAD and D3(BJ) (72 atoms): 22 s on 8 vCPUs (AMD EPYC).", "search for the step's paths with the learned potential PET-MAD and D3(BJ) (88 atoms): 2,371 s on 16 vCPUs (AMD EPYC).", "r²SCAN+rVV10 relaxation in our DFT code, with the learned potential PET-MAD choosing the steps, 7 runs (72 to 88 atoms): 45 to 178 s each on 16 vCPUs (AMD EPYC, Intel Xeon).", "r²SCAN+rVV10 single point in our DFT code, with a search for lower electronic states, 10 runs (72 to 88 atoms): 96 to 345 s each on 16 vCPUs (AMD EPYC, Intel Xeon, Intel Xeon 6975P-C).", "r²SCAN+rVV10 relaxation of a molecule in our DFT code, with the learned potential PET-MAD choosing the steps (16 atoms): 19 s on 8 vCPUs (AMD EPYC).", "r²SCAN+rVV10 single point of a molecule in our DFT code, with a search for lower electronic states (16 atoms): 26 s on 8 vCPUs (AMD EPYC).", "r²SCAN+rVV10 search for saddles and their ends in our DFT code, with the learned potential PET-MAD choosing the steps (88 atoms): 644 s on 16 vCPUs (AMD EPYC).", "search for the lowest product with the learned potential PET-MAD and D3(BJ) (88 atoms): 487 s on 16 vCPUs (AMD EPYC).", "rev-vdW-DF2 single point in our DFT code, with a search for lower electronic states, 2 runs (72 to 88 atoms): 94 to 199 s each on 16 vCPUs (AMD EPYC, AMD EPYC 9755).", "RPBE single point in our DFT code, with a search for lower electronic states, 2 runs (72 to 88 atoms): 68 to 79 s each on 16 vCPUs (AMD EPYC, Intel Xeon).", "HSE06-D3(BJ) single point in our DFT code, with a search for lower electronic states, 2 runs (72 to 88 atoms): 21 to 30 s each on one H100.", "ωB97M-V single point in our DFT code, with a search for lower electronic states, 2 runs (72 to 88 atoms): 64 to 72 s each on one H100.", "rev-vdW-DF2 single point of a molecule in our DFT code, with a search for lower electronic states (16 atoms): 16 s on 8 vCPUs (AMD EPYC).", "RPBE single point of a molecule in our DFT code, with a search for lower electronic states (16 atoms): 11 s on 8 vCPUs (AMD EPYC).", "HSE06-D3(BJ) single point of a molecule in our DFT code, with a search for lower electronic states (16 atoms): 23 s on 8 vCPUs (AMD EPYC).", "ωB97M-V single point of a molecule in our DFT code, with a search for lower electronic states (16 atoms): 53 s on 8 vCPUs (AMD EPYC).", "rev-vdW-DF2 single points on 3 structures in our DFT code, with a search for lower electronic states (88 atoms): 224 s on 16 vCPUs (AMD EPYC).", "RPBE single points on 3 structures in our DFT code, with a search for lower electronic states (88 atoms): 165 s on 16 vCPUs (AMD EPYC).", "HSE06-D3(BJ) single points on 3 structures in our DFT code, with a search for lower electronic states (88 atoms): 71 s on one H100.", "ωB97M-V single points on 3 structures in our DFT code, with a search for lower electronic states (88 atoms): 213 s on one H100.", "r²SCAN+rVV10 force constants by finite differences in our DFT code, 4 runs (72 to 88 atoms): 1,018 to 2,035 s each on 16 vCPUs (AMD EPYC, Intel Xeon).", "r²SCAN+rVV10 force constants by finite differences in our DFT code (16 atoms): 73 s on 8 vCPUs (AMD EPYC)."]}